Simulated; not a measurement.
{"formula": "Pb4TiO6", "space_group": "Cc", "property": "vacancy", "of": {"defect": "Ti vacancy", "charge": 0}, "method": {"name": "r²SCAN supercell, relaxed in a fixed cell", "program": "dft", "known_error": "In 25 pure metals the vacancy's energy was 0.3 eV from the measured one on average and up to 1.1 eV off, and five vacancies other than O's in compounds with a gap were 0.2 to 1.1 eV too low; no alloy or metallic compound was checked, and of magnetic compounds only two oxides, whose O vacancies were 0.3 and 0.9 eV too high."}, "notes": ["Only the neutral defect was calculated, though in a crystal with a gap a charged one may cost less.", "The values leave out spin–orbit coupling.", "The remaining notes are on the crystal's structure and ground state.", "The gap in r²SCAN is typically 20 to 30% too narrow, by our tests.", "With spin–orbit coupling a gap in r²SCAN is usually too narrow, so it needn't be nearer the real one than the gap without."], "caution": "Some of these results are doubtful; see the notes after them.", "values": {"formation_energy_with_its_atom_put_in_its_element_eV": null, "element_as": null, "change_of_net_moment_muB": null}, "structure": {"cell": {"a": 10.352, "b": 6.682, "c": 12.624, "beta": 106.59}, "sites": [["Pb", "4a", 0, 0.1479, 0], ["Pb", "4a", 0.0874, 0.3213, 0.3083], ["Pb", "4a", 0.2332, 0.2401, 0.6434], ["Pb", "4a", 0.3548, 0.1633, 0.9696], ["Ti", "4a", 0.3621, 0.2651, 0.2277], ["O", "4a", 0.0042, 0.3694, 0.8143], ["O", "4a", 0.073, 0.2791, 0.4838], ["O", "4a", 0.2187, 0.1066, 0.1679], ["O", "4a", 0.3084, 0.4192, 0.329], ["O", "4a", 0.3952, 0.4001, 0.1093], ["O", "4a", 0.3936, 0.1208, 0.5697]], "relaxed_in": "r²SCAN", "starting_structure": "a calculated one from the Alexandria database"}, "ground_state": {"method": "r²SCAN", "program": "dft", "energy_above_hull_meV_per_atom": 101, "magnetic_order": "none"}, "notes_on_the_results": {"notes": ["Another defect let the crystal relax to a form that is 13 meV per atom lower, so the crystal is unstable at 0 K, and these numbers are for the undistorted form.", "Its energy isn't settled. Of the 37 atoms over 5.1 Å away, it moves 6 by more than the 0.5 Å that is allowed. The largest such move is O's 1.03 Å, so the supercell may be too small for it, or the crystal unstable. In a supercell of 66 atoms that repeats every 10.4 Å, the calculation gave 9.78 eV for the vacancy, against ω-Ti (space group P6/mmm, lower in r²SCAN than its usual form). A lone vacancy's energy in this crystal may be very different, so nothing here counts as a value. A learned potential (PET-OMat) gave DFT its first guess. Ten further starting structures for DFT had a new bond or two between the vacancy's anions, or one anion moved into the empty site. Those gave no clearly lower form."]}, "run_times": {"this_property": ["The learned potential PET-OMat, relaxations of a supercell with a vacancy (65 atoms, 1 defect position): 2.0 min on 16 vCPUs (AMD EPYC).", "r²SCAN relaxation in a fixed cell, 14 runs (5 k-points): from 52 s (66 atoms, 12 steps) to 2.8 min (65 atoms, 32 steps) on 16 vCPUs, summing to 23 min.", "r²SCAN single point, 28 runs (65 atoms): from 16 s (5 k-points) to 48 s (18 k-points) on 16 vCPUs, summing to 16 min.", "r²SCAN single point, 2 runs (22 atoms): 16 s (15 k-points) and 41 s (54 k-points) on 4 vCPUs (AMD EPYC).", "Together these used 11 vCPU-hours.", "Its runs, timed or not, include those on the perfect crystal, but not any shared ones behind its element's energy."]}}